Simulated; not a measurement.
{"formula": "Ca2MgZn4In3", "space_group": "P-4m2", "property": "Bader charges", "method": {"name": "r²SCAN, with Bader's analysis of the density", "program": "our DFT code", "known_error": "In our tests on over 100 crystals, our DFT code's and VASP's mean charges of an element differed by 0.01 e in the median, and by about 0.3 e at most, in perchlorates, where our DFT code's match a calculation with all the electrons."}, "notes": ["Sites are numbered by element in the order of the structure's list, and are given only where an element's atoms differ by 0.05 e or more.", "A Bader charge is not an oxidation state: in a salt it's usually smaller, and in an alloy it also counts how the atoms share the space.", "Our own script averages the atoms' charges, and gives any maximum of the density on a bond between two like atoms of a non-metal or metalloid to those atoms.", "Electrons between the atoms, as in an electride, count as an atom's unless the density has a maximum there."], "structure": {"cell": {"a": 4.381, "c": 11.673}, "sites": [["Ca", "2g", 0, 0.5, 0.2541], ["Mg", "1a", 0, 0, 0], ["Zn", "1c", 0.5, 0.5, 0.5], ["Zn", "1d", 0, 0, 0.5], ["Zn", "2g", 0, 0.5, 0.8587], ["In", "1b", 0.5, 0.5, 0], ["In", "2g", 0, 0.5, 0.6359]], "relaxed_in": "r²SCAN", "starting_structure": "a calculated one from the Alexandria database"}, "values": {"mean_charges_e": {"Ca": 1.4, "Mg": 1.41, "Zn": -0.61, "In": -0.59}, "charges_of_unlike_sites_e": {"Zn1": -0.2, "Zn2": -0.19, "Zn3": -1.03, "In1": -0.71, "In2": -0.53}, "mean_basin_volumes_Å3": {"Ca": 15.8, "Mg": 8.1, "Zn": 23.9, "In": 29.6}}, "ground_state": {"method": "r²SCAN", "program": "our DFT code", "energy_above_hull_meV_per_atom": 97, "magnetic_order": "none"}, "run_times": {"this_property": ["Our DFT code, r²SCAN single point with Bader charges (10 atoms, 384 k-points): 33 s on 4 vCPUs (AMD EPYC)."]}}